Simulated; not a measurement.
{"formula": "FeTe2", "space_group": "Pnnm", "property": "surface energy and band edges", "of": {"face": "(1 0 0)", "termination": "Te, with Fe at 1.45 Å beneath it as cut"}, "method": {"name": "r²SCAN on a slab, with HSE06 for the band edges that are marked so", "program": "dft", "known_error": "In our tests on ten faces, ionisation energies were on average 0.4 eV off in HSE06 and 0.8 in r²SCAN, and up to 1.1 and 1.7 too low (MgO), and seven faces' affinities 0.3 and 0.4 eV off on average, and up to 0.9 and 1.2; the surface energy is untested."}, "notes": ["The slab has no spin, so any moment that Fe would take up at the face is left out.", "The band edges given are the crystal's own.", "The surface stress is rough: in our test on one face of a metal, it went from 0.8 to 1.9 N/m with the mesh and the thickness.", "The cut isn't flat, but goes round some atoms.", "The cut breaks 8.3 Fe–Te (2.55 Å) and 8.3 Te–Te (2.91 Å) bonds per nm², for the two new faces together.", "The slab is bare and stoichiometric. A learned potential (PET-OMat) chose its cut and starting positions, from which r²SCAN relaxed it, with its middle held. A reconstruction may have been missed.", "The values leave out spin–orbit coupling."], "caution": "Some of these results are doubtful; see the notes after them.", "values": {"surface_energy_J_per_m2": 1.19, "ionisation_energy_eV": 4.89, "electron_affinity_eV": 4.46, "ionisation_energy_hse06_eV": 5.25, "electron_affinity_hse06_eV": 4.16, "work_function_eV": 4.99, "gap_at_face_eV": 0.0, "tensile_surface_stress_averaged_over_directions_N_per_m": 1.2, "outer_atoms_move_out_from_slab_middle_A": {"Te": 0.04}}, "structure": {"cell": {"a": 5.246, "b": 6.246, "c": 3.88}, "sites": [["Fe", "2a", 0, 0, 0], ["Te", "4g", 0.2241, 0.363, 0]], "relaxed_in": "r²SCAN", "starting_structure": "a calculated one from the Materials Project", "slab": {"atoms": 24, "thickness_A": 21.0, "surface_cell": {"a": 3.88, "b": 6.25, "gamma": 90.0}}}, "ground_state": {"method": "r²SCAN", "program": "dft", "energy_above_hull_meV_per_atom": 25, "magnetic_order": "none"}, "notes_on_the_results": {"notes": ["The face has states of its own at the Fermi level. Moments or a larger reconstruction could open a gap and lower the energy.", "In the slab's middle the Fermi level lies 0.1 eV under the crystal's gap. In a thick crystal, charge would pass between the face and the inside and bend the bands, so the ionisation energy and the affinity may be too low by about as much.", "The band edges in HSE06 rest on its gap for the crystal, of 1.09 eV. If this gap lies between the filled and the empty d levels of Fe, HSE06 may overstate it, since in pyrite it sets such levels over 1 eV farther apart than GW does (Zhang and Jiang, 2021, Front. Chem. 9, 747972).", "HSE06 was run on a mesh that is coarse for a slab with no gap, so its band edges are less sure.", "Another cut of this face gives 1.18 J/m².", "The remaining notes are on the crystal's structure and ground state.", "In r²SCAN, a gap as narrow as this crystal's is often half the real one, or less."]}, "run_times": {"this_property": ["The learned potential PET-OMat, first guess at the structure, which DFT may not use (6 atoms): 7 s on 4 vCPUs (Intel Xeon).", "The learned potential PET-OMat, screening and relaxations of candidate slabs, 3 runs (at most 128 atoms): from 23 s (1 face) to 3.5 min (14 faces) on 16 vCPUs, summing to 4.3 min.", "r²SCAN relaxation in a fixed cell, 11 runs (cell with vacuum): from 26 s (18 atoms, 30 k-points, 6 steps) to 93 s (24 atoms, 60 k-points, 5 steps) on 16 vCPUs (AMD EPYC), summing to 8.2 min.", "r²SCAN single point, 12 runs: from 14 s (6 atoms, 1,694 k-points) to 89 s (24 atoms, 154 k-points, cell with vacuum) on 16 vCPUs (AMD EPYC), summing to 7.8 min.", "r²SCAN single point, 4 runs: from 10 s (6 atoms, 275 k-points) to 39 s (18 atoms, 24 k-points, cell with vacuum) on 4 vCPUs (AMD EPYC), summing to 1.8 min.", "r²SCAN single point with band energies (42 atoms, 25 k-points, bands at 16 k-points, cell with vacuum): 59 s on 16 vCPUs (AMD EPYC).", "r²SCAN single point with band energies, 2 runs (6 atoms, bands at 1 k-point): 7 s (175 k-points) and 8 s (180 k-points) on 4 vCPUs (AMD EPYC).", "HSE06 single point with band energies (6 atoms, 175 k-points, bands at 8 k-points): 24 s on 16 vCPUs (AMD EPYC).", "HSE06 single point, 4 runs (cell with vacuum): from 11 min (18 atoms, 24 k-points) to 49 min (36 atoms, 9 k-points) on 16 vCPUs (AMD EPYC), summing to 99 min.", "Together these used 32 vCPU-hours.", "These runs were for 4 cuts of its faces together."]}}